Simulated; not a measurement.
{"formula": "GeAs2Se4", "space_group": "R-3m", "property": "Seebeck coefficient against doping and temperature", "of": {"carriers": "holes"}, "method": {"name": "Boltzmann equation at a constant relaxation time, on r²SCAN's bands with spin–orbit coupling and without rVV10", "program": "The DFT code and BoltzTraP2 26.3.1", "known_error": "In our tests on 18 doped crystals with gaps under 1 eV in r²SCAN, it missed 76 measured coefficients by 24 μV/K in the median, and nine in ten by under 100. Our checks add no k-points between the lines that a note describes, so a value can occasionally be off by several times what they show, above all where many bands cross near an edge, as in a supercell."}, "notes": ["The undoped values hang on the gap, and the coefficient above all on the assumption that electrons and holes have the same relaxation time. At 300 K they hold only for a perfect crystal, since a real one's defects can outnumber so few carriers.", "Each mass is that of one parabolic band with as many holes and the same conductivity or Seebeck coefficient. Those are of the holes alone, and count the undoped crystal's own among them.", "The values without an axis are for grains of all orientations side by side.", "While one sign of carrier conducts, the coefficient depends on how the relaxation time changes with energy, and not on its length. The second set of values has scattering in proportion to the density of states, which in doped crystals missed measurements by more, nearly always falling short, and sometimes had the wrong sign.", "The highest power factor is sought among the dopings of 10¹⁷ to 10²¹ per cm³ that give the coefficient the carriers' own sign, and leave the Fermi level within 0.5 eV of the gap.", "Doping only moves the Fermi level in the static crystal's bands, which is crude at 10²¹ per cm³. Phonon drag and polarons are left out, and whether the crystal can be so doped or so heated isn't calculated."], "caution": "Some of these results are doubtful; see the notes after them.", "values": {"net_doping_per_cm3": [1e+18, 1e+19, 1e+20, 1e+21], "seebeck_coefficient_microvolt_per_K": {"300 K": [565, 369, 188, 71], "600 K": [497, 475, 284, 115], "900 K": [null, 290, 329, 148]}, "seebeck_coefficient_with_scattering_by_density_of_states_microvolt_per_K": {"300 K": [500, 303, 121, 23], "600 K": [null, 391, 209, 65], "900 K": [-226, null, 255, 101]}, "seebeck_coefficient_by_axis_microvolt_per_K": {"a": {"300 K": [null, null, null, null], "600 K": [null, null, null, null], "900 K": [null, 244, null, 156]}, "c": {"300 K": [554, 357, 174, 56], "600 K": [599, 456, 263, 97], "900 K": [250, 404, 311, 129]}}, "conductivity_over_relaxation_time_1e18_per_ohm_m_s": {"300 K": [null, null, null, null], "600 K": [null, null, null, 55], "900 K": [0.71, 0.88, null, 48]}, "conductivity_over_relaxation_time_by_axis_1e18_per_ohm_m_s": {"a": {"300 K": [null, null, null, null], "600 K": [null, null, null, null], "900 K": [0.83, 0.93, null, 50]}, "c": {"300 K": [0.11, 1.1, 10, 61], "600 K": [0.089, 0.77, 7.4, 52], "900 K": [0.46, 0.77, 5.6, 43]}}, "undoped_seebeck_coefficient_microvolt_per_K": {"300 K": null, "600 K": null, "900 K": null}, "undoped_seebeck_coefficient_with_scattering_by_density_of_states_microvolt_per_K": {"300 K": -801, "600 K": -369, "900 K": -243}, "undoped_seebeck_coefficient_by_axis_microvolt_per_K": {"a": {"300 K": null, "600 K": null, "900 K": null}, "c": {"300 K": 731, "600 K": 392, "900 K": 215}}, "undoped_conductivity_over_relaxation_time_1e18_per_ohm_m_s": {"300 K": 6.6e-05, "600 K": 0.057, "900 K": 0.71}, "undoped_conductivity_over_relaxation_time_by_axis_1e18_per_ohm_m_s": {"a": {"300 K": 7.7e-05, "600 K": 0.068, "900 K": 0.84}, "c": {"300 K": 4.4e-05, "600 K": 0.037, "900 K": 0.44}}, "undoped_carriers_of_each_sign_per_cm3": {"300 K": 310000000000000.0, "600 K": 3.6e+17, "900 K": 5.3e+18}, "fermi_level_below_the_valence_band_top_eV": {"300 K": [-0.1, -0.04, 0.03, 0.16], "600 K": [-0.27, -0.16, -0.03, 0.13], "900 K": [-0.34, -0.28, -0.11, 0.1]}, "conductivity_mass_in_electron_masses": {"300 K": [null, null, null, null], "600 K": [null, null, null, 0.51], "900 K": [0.49, 0.5, null, 0.59]}, "seebeck_mass_in_electron_masses": {"300 K": [1.7, 1.8, 1.9, 2.4], "600 K": [2.0, 2.0, 2.1, 2.1], "900 K": [null, 2.0, 2.1, 2.0]}, "highest_power_factor_over_relaxation_time_1e10_W_per_m_K2_s": {"300 K": null, "600 K": null, "900 K": null}, "doping_at_that_power_factor_per_cm3": {"300 K": null, "600 K": null, "900 K": null}, "seebeck_coefficient_at_that_power_factor_microvolt_per_K": {"300 K": null, "600 K": null, "900 K": null}, "with_a_coefficient_of_at_least_100_microvolt_per_K": {"highest_power_factor_over_relaxation_time_1e10_W_per_m_K2_s": {"300 K": null}, "doping_at_that_power_factor_per_cm3": {"300 K": null}, "seebeck_coefficient_at_that_power_factor_microvolt_per_K": {"300 K": null}}, "gap_of_these_bands_eV": 0.57}, "structure": {"cell": {"a": 3.82, "c": 37.696}, "sites": [["Ge", "3a", 0, 0, 0], ["As", "6c", 0, 0, 0.4239], ["Se", "6c", 0, 0, 0.1282], ["Se", "6c", 0, 0, 0.2896]], "relaxed_in": "r²SCAN+rVV10", "starting_structure": "a calculated one, made by putting other elements into a structure from the Materials Project or the Crystallography Open Database and relaxing it with the learned potential PET-OMat"}, "ground_state": {"method": "r²SCAN+rVV10", "program": "dft", "energy_above_hull_meV_per_atom": 73, "magnetic_order": "none"}, "notes_on_the_results": {"notes": ["The undoped crystal's own electrons and holes change the coefficient by 10 μV/K or more up to 10¹⁸ per cm³ at 600 K and up to 10¹⁹ at 900 K, and the second set's often at heavier doping and lower temperature too. Those values, of which some even have their sign reversed, hang on the gap, and on giving electrons and holes the same relaxation time. r²SCAN usually makes a gap too narrow. HSE06 gives these bands a gap of 0.75 eV.", "The bands have a gap of 0.57 eV, against a gap of 0.64 eV without spin–orbit coupling.", "The sums count the calculated bands' states within 1.2 eV of the band edges, with BoltzTraP2's limit on the Fermi function's argument (fd._FD_XMAX) set to 60. For the second set, our script finds the mean squared velocity at each energy in bins of 0.005 meV, on up to eight randomly shifted k-meshes.", "BoltzTraP2 interpolated the bands from 4,416 k-points that symmetry leaves distinct, and misses further points near the edges by about 1 meV. The crystal's lattice planes lie up to 12.6 Å apart, so each k-point near a band edge was put on a line of 16 across the zone, at right angles to those planes. As a check, the sums were repeated with lines of half as many, and with a Fourier series that is smoother from one line to the next, each time with other random shifts. That changes the given tables of Seebeck coefficients and conductivities by 5% or less, with a coefficient's size taken as at least 86 μV/K and at most 500. Any that it changes by over 5%, or doesn't give, is null, as is an axis's coefficient wherever its conductivity is. So is any mass or power factor that rests on one, or itself changes by over 10%, or whose best doping isn't settled. A Seebeck mass is also null where the coefficient is under 10 μV/K in size.", "The remaining notes are on the crystal's structure and ground state.", "At its size, the gap in r²SCAN+rVV10 is typically 20 to 40% too narrow, by our tests, and can be under half the real one."]}, "run_times": {"this_property": ["r²SCAN single point (7 atoms, 100 k-points): 4 s on 4 vCPUs (Intel Xeon 6975P-C).", "r²SCAN single point (7 atoms, 256 k-points): 8 s on 4 vCPUs (AMD EPYC).", "r²SCAN single point with band energies, 3 runs (7 atoms, 128 k-points): from 7 s (bands at 11 k-points) to 17 s (bands at 47 k-points) on 4 vCPUs, summing to 40 s.", "r²SCAN+SOC single point with band energies, 4 runs (7 atoms, 128 k-points): from 10 s (bands at 30 k-points) to 32 s (bands at 261 k-points) on 16 vCPUs (AMD EPYC), summing to 93 s.", "r²SCAN+SOC single point with band energies, 16 runs (7 atoms, 128 k-points): from 73 s (bands at 239 k-points) to 5.6 min (bands at 238 k-points) on 4 vCPUs (Intel Xeon), summing to 57 min.", "BoltzTraP2, band interpolation and Boltzmann transport (7 atoms, 8 bands, 4,416 irreducible k-points): 3.8 min on 16 vCPUs (AMD EPYC).", "BoltzTraP2, band interpolation and Boltzmann transport, 2 runs (7 atoms, 8 bands): 93 s (2,220 irreducible k-points) and 2.3 min (4,416 irreducible k-points) on 4 vCPUs (AMD EPYC).", "Together these used 5.5 vCPU-hours."]}}